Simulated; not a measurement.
{"material": "amorphous Mg₀.₈B₀.₂O₀.₈N₀.₂ on Ge", "family": "amorphous insulators on silicon, germanium and other cubic channels", "design": {"channel": "Ge", "host": "Mg", "guest": "B", "share": 0.2, "nitrogen": 0.2}, "what": "one cell of amorphous Mg₀.₈B₀.₂O₀.₈N₀.₂", "formula": "Mg56B14N14O56", "method": "Quenched from the melt with the learned potential PET-MAD, which also gave the vibrations, and relaxed with its cell in r²SCAN (our DFT code). The gap with vibrations is from one snapshot, so its difference from the gap at rest is noisy. A gap is at Γ. It passes over one filled level for every 20 anions, and up to as many empty ones that are spread over fewer than ten atoms. The optical permittivity is from r²SCAN in VASP.", "check_against_measurements": {"summary": "This method failed its check, against internal photoemission from one group on 12 channels and photoemission from seven groups on silicon. Between channels, a change in the insulator's conduction edge over the channel's valence edge was 0.68 eV off (root mean square), where 0.5 was allowed and predicting no change gives 0.70. A change of insulator was 0.69 eV off for electrons, against 0.64, and 0.87 for holes, against 0.92. Without silica, both were about twice as far off as predicting no change. Against internal photoemission, the conduction edges of insulators other than silica lay 0.5 eV too low on silicon, on average, and 0.5 eV too high on germanium. Barriers for holes were 0.7 eV too high on average, and Al₂O₃'s and HfO₂'s on silicon 0.9 to 2.3 eV too high. Nine of the alloy channels weren't compared, SiGe among them. The channel's gap, which the barrier for electrons subtracts, is unchecked, as are the density, the permittivity and the bonds.", "properties": {}}, "caveats": ["By our own rule, a cell is partly crystallised if its cations' strongest Bragg peak is over half a perfect crystal's. Glassy ones have 0.15 to 0.4 of it, and some lie between.", "The hybrid's gaps of these glasses can miss those of real films by about 2 eV either way. Silica's is 9.9 eV against a measured 8.9 (Afanas'ev and Stesmans, 2000)."], "quench_ps": 13.8, "partly_crystallised": false, "density_g_cm3": 2.57, "optical_permittivity_zz": 2.918, "gap_ev": {"r2scan": 2.799, "hse06": 3.635, "dielectric_dependent_pbe0": 5.14, "dielectric_dependent_pbe0_with_vibrations": 5.031}, "cations": {"B": {"anions_around": 2.786, "median_bond_angstrom": 1.396}, "Mg": {"anions_around": 4.321, "median_bond_angstrom": 2.028}}, "largest_force_left_ev_angstrom": 0.047, "structure_from_learned_potential": {"lattice_angstrom": [[11.984, 0.0, 0.0], [0.0, 11.984, 0.0], [0.0, 0.0, 11.984]], "sites_fractional": [["O", 0.0826, 0.9746, 0.892], ["O", 0.9248, 0.1005, 0.9833], ["O", 0.3411, 0.9503, 0.513], ["Mg", 0.8141, 0.5056, 0.8604], ["N", 0.3276, 0.0234, 0.0657], ["Mg", 0.1411, 0.2591, 0.3385], ["O", 0.3266, 0.5594, 0.9627], ["O", 0.2753, 0.3522, 0.3686], ["O", 0.8791, 0.9719, 0.7004], ["O", 0.6688, 0.5375, 0.2797], ["Mg", 0.1641, 0.5302, 0.938], ["N", 0.9325, 0.5124, 0.2626], ["Mg", 0.8181, 0.6926, 0.5973], ["Mg", 0.3956, 0.6005, 0.1094], ["B", 0.1441, 0.8856, 0.6267], ["Mg", 0.5956, 0.8408, 0.5367], ["Mg", 0.6473, 0.3774, 0.321], ["Mg", 0.7668, 0.976, 0.0757], ["Mg", 0.8498, 0.2784, 0.7547], ["Mg", 0.9182, 0.3466, 0.2803], ["Mg", 0.3721, 0.6572, 0.5753], ["Mg", 0.7289, 0.9082, 0.7318], ["Mg", 0.3988, 0.4089, 0.9689], ["N", 0.7447, 0.9062, 0.9159], ["Mg", 0.1504, 0.3318, 0.0692], ["Mg", 0.3362, 0.6726, 0.8445], ["Mg", 0.0202, 0.9758, 0.0513], ["N", 0.4545, 0.5474, 0.4793], ["Mg", 0.3084, 0.0415, 0.6445], ["O", 0.4399, 0.8036, 0.5995], ["Mg", 0.0839, 0.4591, 0.4888], ["B", 0.3686, 0.8431, 0.517], ["O", 0.6511, 0.6917, 0.0517], ["O", 0.8313, 0.57, 0.0109], ["N", 0.0867, 0.6444, 0.8469], ["N", 0.057, 0.2556, 0.1848], ["Mg", 0.0512, 0.1373, 0.8847], ["O", 0.8657, 0.8147, 0.4886], ["N", 0.8928, 0.633, 0.7499], ["Mg", 0.6104, 0.6538, 0.7242], ["O", 0.6877, 0.7713, 0.6537], ["N", 0.5195, 0.2893, 0.2386], ["Mg", 0.8088, 0.7561, 0.9968], ["O", 0.4123, 0.7575, 0.1473], ["O", 0.7911, 0.2771, 0.6112], ["O", 0.5727, 0.3745, 0.4811], ["N", 0.5567, 0.4528, 0.0265], ["O", 0.7107, 0.1254, 0.2893], ["O", 0.3487, 0.1643, 0.5553], ["O", 0.7365, 0.5698, 0.5165], ["Mg", 0.0247, 0.8281, 0.1978], ["Mg", 0.5621, 0.818, 0.0961], ["B", 0.5167, 0.2119, 0.3161], ["Mg", 0.3152, 0.5179, 0.3844], ["O", 0.6948, 0.1421, 0.0889], ["O", 0.4148, 0.3777, 0.5912], ["Mg", 0.8224, 0.2234, 0.0137], ["Mg", 0.1505, 0.5525, 0.2299], ["Mg", 0.8381, 0.97, 0.5373], ["O", 0.0172, 0.3255, 0.42], ["B", 0.6302, 0.9294, 0.9022], ["B", 0.9439, 0.5371, 0.6979], ["Mg", 0.1352, 0.6401, 0.6857], ["O", 0.8821, 0.7032, 0.3296], ["Mg", 0.7242, 0.7852, 0.2812], ["Mg", 0.4347, 0.8116, 0.3057], ["N", 0.5883, 0.7874, 0.3784], ["O", 0.1636, 0.5794, 0.4011], ["O", 0.5073, 0.2299, 0.9325], ["B", 0.376, 0.0105, 0.1656], ["B", 0.2275, 0.2931, 0.871], ["O", 0.5767, 0.1552, 0.6652], ["O", 0.9429, 0.7793, 0.8873], ["O", 0.0243, 0.0436, 0.2084], ["B", 0.0399, 0.1478, 0.1918], ["B", 0.9736, 0.6842, 0.8271], ["O", 0.5079, 0.1479, 0.4009], ["Mg", 0.9082, 0.941, 0.859], ["Mg", 0.4468, 0.8735, 0.8319], ["N", 0.0359, 0.8456, 0.3676], ["O", 0.2942, 0.5954, 0.7035], ["O", 0.144, 0.9924, 0.6479], ["O", 0.3134, 0.3131, 0.0762], ["O", 0.1348, 0.3615, 0.8867], ["O", 0.3228, 0.339, 0.8303], ["Mg", 0.8828, 0.242, 0.4826], ["Mg", 0.9974, 0.0745, 0.6491], ["O", 0.1345, 0.8523, 0.0806], ["Mg", 0.6885, 0.5442, 0.1137], ["O", 0.592, 0.9696, 0.796], ["O", 0.6547, 0.5213, 0.8078], ["Mg", 0.2502, 0.9936, 0.9012], ["B", 0.9519, 0.6256, 0.2654], ["O", 0.9994, 0.2035, 0.7477], ["N", 0.1512, 0.781, 0.6026], ["Mg", 0.7255, 0.4049, 0.5444], ["Mg", 0.3615, 0.3635, 0.2236], ["Mg", 0.5745, 0.6039, 0.9336], ["Mg", 0.3603, 0.1749, 0.0024], ["Mg", 0.0669, 0.3494, 0.7279], ["O", 0.775, 0.3233, 0.8932], ["O", 0.3287, 0.7661, 0.4371], ["B", 0.7371, 0.1774, 0.1946], ["B", 0.4809, 0.4397, 0.5168], ["O", 0.5389, 0.9123, 0.9698], ["Mg", 0.2961, 0.847, 0.0702], ["B", 0.6291, 0.0756, 0.6132], ["Mg", 0.309, 0.4365, 0.6989], ["Mg", 0.6002, 0.9959, 0.3001], ["Mg", 0.3393, 0.0706, 0.4047], ["O", 0.3688, 0.0246, 0.7933], ["O", 0.1857, 0.1139, 0.3799], ["O", 0.8026, 0.2732, 0.1796], ["Mg", 0.4939, 0.2345, 0.5493], ["O", 0.9449, 0.0841, 0.492], ["Mg", 0.1575, 0.7443, 0.4366], ["O", 0.9269, 0.4332, 0.7467], ["Mg", 0.9623, 0.5416, 0.0936], ["O", 0.4953, 0.7056, 0.8272], ["Mg", 0.8072, 0.531, 0.3723], ["N", 0.6724, 0.9933, 0.5576], ["O", 0.7921, 0.3634, 0.3961], ["O", 0.1108, 0.4854, 0.0824], ["O", 0.0325, 0.6692, 0.1958], ["O", 0.8963, 0.8716, 0.1013], ["Mg", 0.5769, 0.2767, 0.0776], ["N", 0.4224, 0.9858, 0.2646], ["Mg", 0.0581, 0.0166, 0.3873], ["O", 0.3175, 0.5235, 0.2233], ["B", 0.9364, 0.7964, 0.4013], ["O", 0.215, 0.1833, 0.9055], ["Mg", 0.2729, 0.2951, 0.5218], ["Mg", 0.5083, 0.1103, 0.8143], ["O", 0.1766, 0.3841, 0.6156], ["O", 0.0108, 0.5493, 0.6058], ["Mg", 0.5949, 0.6189, 0.4103], ["Mg", 0.6205, 0.3755, 0.8815], ["O", 0.6709, 0.9027, 0.1854], ["O", 0.2901, 0.8244, 0.9011], ["Mg", 0.1139, 0.8019, 0.9222]]}, "structure_after_r2scan": {"lattice_angstrom": [[11.881, -0.108, -0.253], [-0.108, 11.947, -0.114], [-0.253, -0.114, 11.864]], "sites_fractional": [["O", 0.0865, 0.9683, 0.8973], ["O", 0.9801, 0.128, 0.0152], ["O", 0.3442, 0.9603, 0.5135], ["Mg", 0.8189, 0.5064, 0.847], ["N", 0.3253, 0.0226, 0.0628], ["Mg", 0.1078, 0.2481, 0.3036], ["O", 0.3297, 0.5622, 0.9704], ["O", 0.2423, 0.3552, 0.3574], ["O", 0.8853, 0.9644, 0.6993], ["O", 0.6476, 0.5568, 0.2885], ["Mg", 0.1715, 0.5258, 0.9375], ["N", 0.8752, 0.5189, 0.2295], ["Mg", 0.8131, 0.6971, 0.6005], ["Mg", 0.4245, 0.5888, 0.1164], ["B", 0.1514, 0.8854, 0.6322], ["Mg", 0.5877, 0.8432, 0.5442], ["Mg", 0.6222, 0.3917, 0.3215], ["Mg", 0.7844, 0.9569, 0.0965], ["Mg", 0.8491, 0.2737, 0.7536], ["Mg", 0.8958, 0.3583, 0.2722], ["Mg", 0.3573, 0.6664, 0.5851], ["Mg", 0.7305, 0.9131, 0.731], ["Mg", 0.3967, 0.4143, 0.9671], ["N", 0.7572, 0.9047, 0.9221], ["Mg", 0.1337, 0.3348, 0.0612], ["Mg", 0.3449, 0.667, 0.8489], ["Mg", 0.055, 0.9723, 0.0652], ["N", 0.449, 0.5531, 0.5055], ["Mg", 0.3151, 0.0544, 0.6445], ["O", 0.4331, 0.8135, 0.6121], ["Mg", 0.0921, 0.4511, 0.4785], ["B", 0.3652, 0.852, 0.522], ["O", 0.6727, 0.6997, 0.0811], ["O", 0.8347, 0.5767, 0.9952], ["N", 0.0901, 0.6351, 0.8466], ["N", 0.9999, 0.2782, 0.1555], ["Mg", 0.0658, 0.1324, 0.8799], ["O", 0.8688, 0.8108, 0.4906], ["N", 0.898, 0.6267, 0.7375], ["Mg", 0.6022, 0.6425, 0.7159], ["O", 0.6822, 0.7701, 0.6591], ["N", 0.5006, 0.2867, 0.2446], ["Mg", 0.8238, 0.7524, 0.9986], ["O", 0.4256, 0.752, 0.1437], ["O", 0.7885, 0.2712, 0.6055], ["O", 0.5671, 0.3857, 0.4793], ["N", 0.5559, 0.4716, 0.0314], ["O", 0.6446, 0.1386, 0.264], ["O", 0.3461, 0.1812, 0.5579], ["O", 0.7307, 0.5694, 0.5237], ["Mg", 0.0356, 0.8097, 0.1976], ["Mg", 0.568, 0.8245, 0.0981], ["B", 0.5427, 0.1951, 0.3039], ["Mg", 0.3172, 0.5112, 0.3943], ["O", 0.7796, 0.1165, 0.1195], ["O", 0.4615, 0.3909, 0.6362], ["Mg", 0.8435, 0.2461, 0.0331], ["Mg", 0.17, 0.5593, 0.2265], ["Mg", 0.8353, 0.9649, 0.5325], ["O", 0.0047, 0.3239, 0.4057], ["B", 0.6425, 0.9331, 0.906], ["B", 0.9467, 0.5294, 0.6866], ["Mg", 0.1357, 0.6348, 0.6859], ["O", 0.8736, 0.701, 0.3271], ["Mg", 0.6956, 0.7524, 0.2691], ["Mg", 0.4225, 0.8027, 0.3063], ["N", 0.5772, 0.7911, 0.3842], ["O", 0.1669, 0.5812, 0.4014], ["O", 0.5153, 0.2364, 0.946], ["B", 0.3687, 0.0073, 0.1674], ["B", 0.233, 0.2883, 0.8689], ["O", 0.5746, 0.1567, 0.6624], ["O", 0.9489, 0.7683, 0.8863], ["O", 0.0396, 0.0786, 0.2024], ["B", 0.0048, 0.1611, 0.1299], ["B", 0.9778, 0.6739, 0.8235], ["O", 0.5093, 0.1471, 0.401], ["Mg", 0.9198, 0.9221, 0.8568], ["Mg", 0.4557, 0.8731, 0.8206], ["N", 0.0312, 0.8482, 0.3654], ["O", 0.2917, 0.5865, 0.7072], ["O", 0.1493, 0.9934, 0.6521], ["O", 0.3011, 0.3156, 0.0726], ["O", 0.1361, 0.3519, 0.8856], ["O", 0.3245, 0.3408, 0.8295], ["Mg", 0.8785, 0.2421, 0.4774], ["Mg", 0.9987, 0.0695, 0.6444], ["O", 0.1511, 0.8342, 0.0889], ["Mg", 0.7116, 0.5438, 0.127], ["O", 0.6049, 0.9813, 0.8019], ["O", 0.6572, 0.5204, 0.8088], ["Mg", 0.2602, 0.9911, 0.8943], ["B", 0.9289, 0.6212, 0.256], ["O", 0.9988, 0.1975, 0.7466], ["N", 0.1608, 0.7797, 0.6092], ["Mg", 0.723, 0.4025, 0.5449], ["Mg", 0.3484, 0.3573, 0.2293], ["Mg", 0.5955, 0.6131, 0.9404], ["Mg", 0.3662, 0.1777, 0.0119], ["Mg", 0.069, 0.3454, 0.722], ["O", 0.7827, 0.3208, 0.8965], ["O", 0.3234, 0.7718, 0.4413], ["B", 0.7165, 0.1809, 0.1847], ["B", 0.491, 0.449, 0.5428], ["O", 0.5496, 0.9121, 0.9688], ["Mg", 0.3111, 0.8394, 0.0641], ["B", 0.6275, 0.0795, 0.6094], ["Mg", 0.3155, 0.4252, 0.6882], ["Mg", 0.5886, 0.9736, 0.32], ["Mg", 0.3454, 0.0783, 0.4019], ["O", 0.3792, 0.0241, 0.7916], ["O", 0.181, 0.1281, 0.3907], ["O", 0.7266, 0.2956, 0.163], ["Mg", 0.4925, 0.2452, 0.545], ["O", 0.9395, 0.0832, 0.4856], ["Mg", 0.1534, 0.7459, 0.4385], ["O", 0.9274, 0.427, 0.738], ["Mg", 0.963, 0.5354, 0.0849], ["O", 0.5043, 0.7047, 0.8306], ["Mg", 0.7921, 0.5375, 0.3759], ["N", 0.6723, 0.9945, 0.558], ["O", 0.7788, 0.3669, 0.3902], ["O", 0.1154, 0.4905, 0.0825], ["O", 0.0281, 0.6512, 0.208], ["O", 0.9207, 0.8708, 0.0984], ["Mg", 0.5683, 0.315, 0.0947], ["N", 0.4097, 0.975, 0.2678], ["Mg", 0.0513, 0.0237, 0.3732], ["O", 0.335, 0.5262, 0.2335], ["B", 0.9318, 0.795, 0.3982], ["O", 0.2266, 0.1758, 0.8934], ["Mg", 0.2243, 0.2571, 0.4937], ["Mg", 0.5157, 0.1179, 0.8185], ["O", 0.1767, 0.3679, 0.6056], ["O", 0.0166, 0.5368, 0.5979], ["Mg", 0.582, 0.6244, 0.4265], ["Mg", 0.6244, 0.3786, 0.8887], ["O", 0.6778, 0.9016, 0.203], ["O", 0.2952, 0.8222, 0.8952], ["Mg", 0.1222, 0.7926, 0.9236]]}, "run_times": ["r²SCAN and HSE06 on the channel's crystal in our DFT code (8 atoms): 44 s on 16 vCPUs (Intel Xeon).", "melt, quench and vibrations of the glass with PET-MAD, 6 runs (140 atoms): 2,367 to 2,577 s each on 4 vCPUs (AMD EPYC).", "r²SCAN relaxation of the glass in our DFT code, 6 runs (140 atoms): 240 to 1,076 s each on 16 vCPUs (Intel Xeon).", "levels of the glass in our DFT code, once with HSE06 and twice with dielectric-dependent PBE0, 6 runs (140 atoms): 317 to 1,332 s each on 16 vCPUs (AMD EPYC, Intel Xeon).", "melt and quench of the insulator on the channel with PET-MAD, 10 runs (272 atoms): 751 to 1,370 s each on 16 vCPUs (AMD EPYC, Intel Xeon).", "r²SCAN relaxation of the stack in our DFT code, 10 runs (272 atoms): 506 to 1,845 s each on 16 vCPUs (AMD EPYC, Intel Xeon)."]}